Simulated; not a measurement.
{"formula": "CuSb(PO4)2", "space_group": "P2_1/m", "property": "refractive index and optical absorption", "method": {"name": "r²SCAN by independent particles, moved to HSE06's gap, without excitons, local fields, phonons or spin–orbit coupling", "program": "dft", "known_error": "We have no test on magnets, and in our tests on 54 other crystals with direct gaps over 1.2 eV, it missed the refractive index measured below the gap by 3% on average."}, "notes": ["The onsets share the error of HSE06's gap. In our tests on nine magnetic oxides of copper, HSE06's gap was always wider than the measured one, by 1.4 eV on average.", "The remaining notes are on the crystal's structure and ground state.", "r²SCAN binds monovalent Cu in oxides too weakly against divalent Cu and the metal, by about 0.1 eV for each Cu atom in our test against measurement. So it makes Cu₂O unstable against CuO and Cu, though the real one is stable.", "r²SCAN can choose the wrong magnetic order, or give one to a crystal that really has none."], "caution": "Some of these results are doubtful; see the notes after them.", "values": {"refractive_index_at_long_wavelengths": 2.98, "electronic_permittivity": 10.0, "refractive_index_at_589_nm": 1.06, "refractive_index_at_589_nm_by_polarisation": {"at 4° from b": 0.09, "at 38° from c": 1.43, "at 43° from a": 1.67}, "birefringence_at_long_wavelengths": 2.321, "birefringence_at_589_nm": 1.582, "abbe_number": null, "onset_of_direct_absorption_at_1_per_μm_eV": 1.06, "onset_above_band_gap_eV": 0.06, "onset_of_direct_absorption_at_10_per_μm_eV": 1.07, "direct_absorption_at_589_nm_per_μm": null, "efficiency_of_an_ideal_solar_cell_0.5_μm_thick_by_direct_absorption_percent": 29.7}, "structure": {"cell": {"a": 4.844, "b": 6.211, "c": 9.862, "beta": 95.55}, "sites": [["Cu", "2e", 0.1328, 0.25, 0.2084], ["Sb", "2e", 0.4215, 0.25, 0.7051], ["P", "2e", 0.645, 0.25, 0.4067], ["P", "2e", 0.898, 0.25, 0.9026], ["O", "2e", 0.2037, 0.25, 0.8751], ["O", "2e", 0.3304, 0.25, 0.3822], ["O", "2e", 0.7238, 0.25, 0.562], ["O", "2e", 0.8744, 0.25, 0.0534], ["O", "4f", 0.2244, 0.5538, 0.661], ["O", "4f", 0.2698, 0.5601, 0.1729]], "relaxed_in": "r²SCAN", "starting_structure": "a calculated one from the Alexandria database"}, "ground_state": {"method": "r²SCAN", "program": "dft", "energy_above_hull_meV_per_atom": 105, "magnetic_order": "antiferromagnetic"}, "notes_on_the_results": {"notes": ["Every transition is moved up by 0.79 eV, which makes the least direct gap 1.06 eV, as in HSE06. The band gap in HSE06 is 1.00 eV, and without phonons nothing is absorbed between the two.", "The transition across r²SCAN's least direct gap is weak: its Kane energy 2|p|²/m is 0.46 eV, as a mean over polarisations. No transition at that point up to 3.0 eV higher has a mean Kane energy of 1 eV. But absorption is strong just above that gap, so the transition across the least direct gap doesn't describe the edge.", "The polarisations' onsets lie close together: their spread, from where one reaches 1 per μm to where all do, is 0.02 eV.", "Up to 8 eV, the mean ε₂, smoothed by 0.1 eV, has 5 peaks, of which the lowest in energy and the most prominent are 27 at 1.2 eV, 1.5 at 4.4 eV, 1.7 at 5.6 eV and 1.5 at 6.4 eV.", "Light of 589 nm lies above the direct gap, so the index there is the real part of a complex one, which we haven't tested and which can change fast with the wavelength. The mean index rises by 0.3041 from 656 to 486 nm, for an Abbe number of 0.2, which doesn't count, since the crystal absorbs at or near those wavelengths.", "The mean indices, the absorption, its onsets and the efficiency are from n and k averaged over the three principal polarisations, whose permittivities are the eigenvalues of the complex tensor. The electronic permittivity is the mean of those eigenvalues in the static limit, and so needn't be the mean index squared. At 589 nm the three polarisations have indices of 0.09, 1.43 and 1.67, and coefficients 4πk/λ of 55, 2.1 and 0.52 per μm. Where the polarisations differ much, a real film or powder can be far from their mean, depending on its grains' size and orientation. For the first polarisation, ε₁ is negative, and a flat face would reflect 96% of the light, so the coefficient says how fast light dies away inside the crystal, and not how much of a beam is absorbed. No mean absorption is given at that wavelength, since at least one polarisation both absorbs and has a negative ε₁, with a reflectance of over 90%, so its coefficient is no fair measure of its absorption. Strong transitions at lower photon energies push at least one polarisation's ε₁ near or below zero there. Local fields and those transitions' lifetimes would move and weaken that resonance, so the values at this wavelength are only rough.", "Sunlight (AM1.5G) offers 48.1 mA/cm² above the band gap of 1.00 eV, of which a film 500 nm thick on a mirror, with no reflection at its front, absorbs 45.3 by direct transitions. With only the radiative loss of a perfect absorber with that gap, a film's efficiency would be 29.7%. That is as uncertain as the absorption near the edge.", "Part of the solar current comes from photon energies at which a polarisation has a negative ε₁, and a flat face would reflect over 90% of its light. Leaving those k out would lower the efficiency from 29.7 to 26.5%.", "The shift exceeds the gap that it corrects, so the strength of the absorption near the edge is uncertain. Where that absorption is strong, the index is uncertain too, even at long wavelengths. In a magnet one shift for all transitions is crude, and those within an ion's own shell, which colour many such crystals, are missing. Its magnetic order, with its orbitals, has less symmetry than the given structure, and so adds to any difference between polarisations. Domains, or warmth, would average that part out. If p, d or f levels of Sb form a band edge, spin–orbit coupling mixes them, which can brighten a weak or forbidden transition, though not one that parity forbids.", "The remaining notes are on the crystal's structure and ground state.", "In its magnetic order, a distortion strains the crystal by up to 0.2% and shifts atoms by up to 0.04 Å, which is averaged out in the structure that is given.", "The ground state's band edges weren't searched for again with spin–orbit coupling, so its gap with that may be too wide.", "Without a U, the gap in r²SCAN of a compound with moments on an open d shell can be several times too narrow."]}, "run_times": {"this_property": ["HSE06 single point with band energies (48 atoms, 18 k-points, bands at 11 k-points, spin-polarised): 99 s on 32 vCPUs (AMD EPYC).", "r²SCAN single point with independent-particle optics (48 atoms, 176 k-points, 316 bands, k·p interpolation between the k-points, spin-polarised): 8.0 min on 16 vCPUs (AMD EPYC).", "r²SCAN single point with independent-particle optics (48 atoms, 176 k-points, 1 k-point for the optics, 54 empty bands, spin-polarised): 4.6 min on 16 vCPUs (AMD EPYC).", "Together these used 4.2 vCPU-hours."]}}